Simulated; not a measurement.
{"formula": "HfNbSi", "space_group": "I4/mmm", "property": "electric field gradients and quadrupole couplings", "method": {"name": "r²SCAN", "program": "dft", "known_error": "In our tests on 74 crystals, 83 quadrupole couplings of various elements lay typically 10% from the measured ones, and within 25% four times in five, though small ones can be far off."}, "notes": ["The gradients are for atoms at rest. Vzz is the tensor's principal value of largest size. A coupling is the size of eQVzz/h, for the isotope's tabulated quadrupole moment Q (Stone, IAEA, INDC(NDS)-0833, 2021).", "Spin–orbit coupling is left out, which can move the gradients at and beside Hf. In our tests it moved some heavy elements' by next to nothing, and Bi's in Bi₂Se₃ by over half."], "caution": "Some of these results are doubtful; see the notes after them.", "values": {"sites": {"Hf": {"Vzz_1e21_V_per_m2": -15.8, "asymmetry": 0.0, "isotope": "177Hf", "quadrupole_coupling_size_MHz": 1285, "highest_NQR_line_MHz": 275}, "Nb": {"Vzz_1e21_V_per_m2": -2.6, "asymmetry": 0.77, "Vzz_axis": "along c", "isotope": "93Nb", "quadrupole_coupling_size_MHz": 20.1, "highest_NQR_line_MHz": 3.19}, "Si": {"Vzz_1e21_V_per_m2": -0.88, "asymmetry": 0.0}}}, "structure": {"cell": {"a": 3.81, "c": 14.642}, "sites": [["Hf", "4e", 0, 0, 0.1781], ["Nb", "4c", 0, 0.5, 0], ["Si", "4e", 0, 0, 0.3651]], "relaxed_in": "r²SCAN", "starting_structure": "a calculated one from the Alexandria database"}, "ground_state": {"method": "r²SCAN", "program": "dft", "energy_above_hull_meV_per_atom": 30, "magnetic_order": "none"}, "notes_on_the_results": {"notes": ["At Nb, a coarser mesh of k-points changes the gradient by 7%.", "By Löwdin's projections, Nb's d orbitals hold 4.41 electrons, and dxy + dx²−y² − (dxz + dyz)/2 − dz² is +0.13, with z along the axis of Vzz. These counts move charge from anions to cations, so they compare only between sites with like neighbours, and to about 0.03 electron. A positive imbalance makes Vzz more positive, but uneven p orbitals, which aren't counted, often outweigh it.", "At Hf and Si, a coarser mesh of k-points may change the gradient by up to a quarter, or by 0.04 × 10²¹ V/m² where it is small.", "The remaining notes are on the crystal's structure and ground state.", "The crystal lies 30 meV per atom above another structure of this formula, one from OQMD in space group Pnma."]}, "run_times": {"this_property": ["r²SCAN single point with electric field gradients (6 atoms, 3,888 k-points): 19 s on 16 vCPUs (Intel Xeon).", "r²SCAN single point with electric field gradients (6 atoms, 1,728 k-points): 25 s on 4 vCPUs (Intel Xeon).", "r²SCAN single point (6 atoms, 800 k-points): 18 s on 4 vCPUs (Intel Xeon).", "Together these used 7.9 vCPU-minutes."]}}